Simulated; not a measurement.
{"material": "amorphous Zr₀.₇Al₀.₃O₁.₈₅ on monolayer WS₂", "family": "amorphous insulators on monolayer channels", "design": {"channel": "WS2", "host": "Zr", "guest": "Al", "share": 0.3, "nitrogen": 0}, "what": "one cell of amorphous Zr₀.₇Al₀.₃O₁.₈₅", "formula": "Al12Zr28O74", "method": "Quenched from the melt with the learned potential PET-MAD, which also gave the vibrations, and relaxed with its cell in r²SCAN (our DFT code). The gap with vibrations is from one snapshot, so its difference from the gap at rest is noisy. A gap is at Γ. It passes over one filled level for every 20 anions, and up to as many empty ones that are spread over fewer than ten atoms. The optical permittivity is from r²SCAN in VASP.", "check_against_measurements": {"summary": "This method failed its check, against 20 barriers for holes by photoemission on MoS₂ and WS₂ of one or more layers. A change of insulator was 1.31 eV off (root mean square), where 0.5 was allowed and predicting no change gives 1.28. The values were 1.0 eV off, and the worst, one each of TiO₂ and ZnO, 2.5 eV. Three changes of channel on silica were 0.95 eV off, against 0.57. Six conduction edges by internal photoemission were from 0.4 eV too low to 1.4 eV too high. These figures are from before hydrogen was tethered to the anions in the melt. The channel's gap, which the barrier for electrons subtracts, is unchecked, as are the density, the permittivity and the bonds.", "properties": {}}, "caveats": ["By our own rule, a cell is partly crystallised if its cations' strongest Bragg peak is over half a perfect crystal's. Glassy ones have 0.15 to 0.4 of it, and some lie between.", "The hybrid's gaps of these glasses can miss those of real films by about 2 eV either way. Silica's is 9.9 eV against a measured 8.9 (Afanas'ev and Stesmans, 2000)."], "quench_ps": 13.8, "partly_crystallised": false, "density_g_cm3": 4.446, "optical_permittivity_zz": 3.832, "gap_ev": {"r2scan": 4.477, "hse06": 5.607, "dielectric_dependent_pbe0": 6.489, "dielectric_dependent_pbe0_with_vibrations": 6.128}, "cations": {"Al": {"anions_around": 4.25, "median_bond_angstrom": 1.791}, "Zr": {"anions_around": 6.321, "median_bond_angstrom": 2.11}}, "largest_force_left_ev_angstrom": 0.046, "structure_from_learned_potential": {"lattice_angstrom": [[11.513, 0.0, 0.0], [0.0, 11.513, 0.0], [0.0, 0.0, 11.513]], "sites_fractional": [["Zr", 0.8329, 0.9985, 0.8625], ["Al", 0.5618, 0.5965, 0.4633], ["Al", 0.6176, 0.9063, 0.7692], ["Al", 0.3079, 0.5145, 0.4708], ["Zr", 0.0805, 0.0315, 0.9964], ["O", 0.0352, 0.3199, 0.582], ["O", 0.9678, 0.6966, 0.3925], ["O", 0.8617, 0.8112, 0.1881], ["Zr", 0.5868, 0.2798, 0.1273], ["O", 0.512, 0.8316, 0.8565], ["O", 0.8662, 0.6664, 0.9953], ["O", 0.5998, 0.9543, 0.3983], ["Zr", 0.4434, 0.8668, 0.3211], ["O", 0.8216, 0.1569, 0.749], ["O", 0.794, 0.0576, 0.2538], ["O", 0.1466, 0.5611, 0.7576], ["O", 0.3551, 0.8884, 0.4813], ["O", 0.4377, 0.5305, 0.3921], ["O", 0.2901, 0.738, 0.7256], ["Al", 0.2963, 0.2137, 0.9923], ["O", 0.6977, 0.3277, 0.8148], ["Zr", 0.4454, 0.2601, 0.6067], ["Al", 0.6505, 0.0215, 0.2693], ["Zr", 0.234, 0.3912, 0.2061], ["O", 0.9465, 0.9077, 0.9676], ["O", 0.2085, 0.4417, 0.3824], ["Zr", 0.0211, 0.4515, 0.7041], ["O", 0.3993, 0.197, 0.7713], ["O", 0.5295, 0.3971, 0.6905], ["Al", 0.7633, 0.4826, 0.2955], ["O", 0.9811, 0.9938, 0.7545], ["Zr", 0.87, 0.6321, 0.5229], ["Zr", 0.5714, 0.1995, 0.849], ["O", 0.7066, 0.3397, 0.2885], ["O", 0.5347, 0.7497, 0.4471], ["O", 0.5312, 0.2877, 0.4516], ["O", 0.8655, 0.5169, 0.6849], ["Zr", 0.7235, 0.5584, 0.0017], ["O", 0.2696, 0.6578, 0.5149], ["Zr", 0.0089, 0.1652, 0.6952], ["O", 0.9866, 0.3097, 0.804], ["Zr", 0.1384, 0.6905, 0.6285], ["O", 0.8465, 0.4272, 0.9903], ["Zr", 0.0304, 0.401, 0.4136], ["Zr", 0.3207, 0.8384, 0.872], ["O", 0.6896, 0.2143, 0.0022], ["O", 0.5919, 0.6656, 0.0799], ["O", 0.8228, 0.542, 0.1739], ["O", 0.4244, 0.7135, 0.2344], ["Zr", 0.4178, 0.202, 0.3381], ["Zr", 0.2104, 0.0402, 0.244], ["O", 0.9791, 0.2512, 0.3527], ["O", 0.9337, 0.1323, 0.9534], ["O", 0.7261, 0.8724, 0.9751], ["O", 0.0897, 0.6956, 0.1606], ["O", 0.3343, 0.9616, 0.7313], ["Zr", 0.495, 0.5441, 0.213], ["O", 0.2551, 0.2273, 0.2723], ["O", 0.4375, 0.3571, 0.224], ["O", 0.6307, 0.0379, 0.8518], ["O", 0.7364, 0.3363, 0.5701], ["O", 0.2508, 0.6903, 0.961], ["O", 0.2493, 0.3541, 0.0297], ["O", 0.3554, 0.1504, 0.5013], ["O", 0.9444, 0.9285, 0.4131], ["O", 0.6015, 0.4504, 0.0949], ["O", 0.8714, 0.4829, 0.4062], ["O", 0.5683, 0.153, 0.2488], ["Zr", 0.5623, 0.8265, 0.0354], ["Zr", 0.2696, 0.7289, 0.1367], ["Zr", 0.9008, 0.0995, 0.3799], ["O", 0.3674, 0.4945, 0.8345], ["O", 0.671, 0.5692, 0.8399], ["O", 0.0498, 0.5457, 0.5478], ["O", 0.064, 0.4376, 0.2141], ["O", 0.0602, 0.9788, 0.1686], ["O", 0.2487, 0.86, 0.2578], ["Al", 0.6836, 0.2867, 0.4297], ["Zr", 0.9826, 0.5574, 0.1015], ["Zr", 0.9279, 0.9006, 0.5982], ["Zr", 0.2282, 0.004, 0.5335], ["O", 0.1815, 0.9209, 0.9171], ["O", 0.7445, 0.1489, 0.4671], ["O", 0.0656, 0.5025, 0.965], ["O", 0.6359, 0.566, 0.3233], ["O", 0.1785, 0.1221, 0.6571], ["O", 0.1369, 0.055, 0.4016], ["O", 0.9326, 0.0885, 0.5613], ["O", 0.3829, 0.0339, 0.2933], ["O", 0.4563, 0.2205, 0.9984], ["O", 0.7844, 0.8007, 0.5191], ["Zr", 0.998, 0.8192, 0.2797], ["Al", 0.738, 0.1899, 0.6215], ["Al", 0.2801, 0.0992, 0.7697], ["Zr", 0.2343, 0.5192, 0.9335], ["O", 0.2292, 0.1077, 0.0839], ["O", 0.5626, 0.8716, 0.6313], ["O", 0.1991, 0.156, 0.8837], ["O", 0.4784, 0.6111, 0.614], ["O", 0.5709, 0.9168, 0.1855], ["O", 0.7707, 0.9064, 0.7266], ["O", 0.3331, 0.4174, 0.59], ["Al", 0.8537, 0.811, 0.0385], ["Al", 0.6432, 0.8508, 0.5005], ["O", 0.3821, 0.8452, 0.0447], ["O", 0.9621, 0.7319, 0.6453], ["Al", 0.4149, 0.4969, 0.6953], ["Zr", 0.4104, 0.7753, 0.6038], ["Zr", 0.6919, 0.4729, 0.697], ["Zr", 0.8406, 0.2808, 0.9098], ["O", 0.6918, 0.5764, 0.5469], ["O", 0.1192, 0.8728, 0.5829], ["O", 0.3091, 0.5478, 0.1397], ["O", 0.5914, 0.169, 0.6636]]}, "structure_after_r2scan": {"lattice_angstrom": [[11.325, -0.008, 0.069], [-0.008, 11.653, 0.234], [0.069, 0.234, 11.503]], "sites_fractional": [["Zr", 0.8335, 0.9939, 0.8641], ["Al", 0.5641, 0.5943, 0.4582], ["Al", 0.6126, 0.9101, 0.759], ["Al", 0.3093, 0.5085, 0.4728], ["Zr", 0.0832, 0.0363, 0.996], ["O", 0.04, 0.3162, 0.5855], ["O", 0.988, 0.715, 0.4133], ["O", 0.868, 0.804, 0.1943], ["Zr", 0.5738, 0.2853, 0.1138], ["O", 0.5142, 0.8257, 0.8509], ["O", 0.8725, 0.6702, 0.9966], ["O", 0.6038, 0.95, 0.3889], ["Zr", 0.4444, 0.8681, 0.3176], ["O", 0.8168, 0.1524, 0.7642], ["O", 0.7962, 0.0627, 0.2466], ["O", 0.1409, 0.5576, 0.7629], ["O", 0.354, 0.8772, 0.4782], ["O", 0.4393, 0.5305, 0.39], ["O", 0.2883, 0.7334, 0.7236], ["Al", 0.2865, 0.226, 0.9805], ["O", 0.6979, 0.3227, 0.8164], ["Zr", 0.4389, 0.2477, 0.6142], ["Al", 0.6486, 0.0291, 0.2606], ["Zr", 0.2377, 0.3936, 0.2036], ["O", 0.9615, 0.9042, 0.9688], ["O", 0.2142, 0.4341, 0.3847], ["Zr", 0.022, 0.4458, 0.7032], ["O", 0.3939, 0.1715, 0.7774], ["O", 0.5232, 0.3786, 0.7023], ["Al", 0.7648, 0.4865, 0.2978], ["O", 0.9792, 0.9907, 0.7513], ["Zr", 0.8714, 0.6302, 0.5262], ["Zr", 0.5719, 0.1919, 0.846], ["O", 0.707, 0.3489, 0.2989], ["O", 0.537, 0.7461, 0.4443], ["O", 0.522, 0.2917, 0.4571], ["O", 0.8645, 0.5111, 0.6819], ["Zr", 0.7294, 0.5588, 0.9947], ["O", 0.2723, 0.6499, 0.5164], ["Zr", 0.0071, 0.1675, 0.6972], ["O", 0.9825, 0.3056, 0.8051], ["Zr", 0.1364, 0.6893, 0.6253], ["O", 0.8378, 0.4219, 0.9838], ["Zr", 0.033, 0.4015, 0.4139], ["Zr", 0.3271, 0.8369, 0.8618], ["O", 0.6822, 0.2046, 0.0035], ["O", 0.5969, 0.6692, 0.0733], ["O", 0.823, 0.5375, 0.1689], ["O", 0.4325, 0.719, 0.2277], ["Zr", 0.4173, 0.2062, 0.3407], ["Zr", 0.2162, 0.0459, 0.2438], ["O", 0.9761, 0.255, 0.3591], ["O", 0.9326, 0.1243, 0.9595], ["O", 0.7356, 0.8729, 0.9803], ["O", 0.0943, 0.7088, 0.1746], ["O", 0.3378, 0.9537, 0.7112], ["Zr", 0.4989, 0.55, 0.2085], ["O", 0.253, 0.2279, 0.2708], ["O", 0.4333, 0.3624, 0.2234], ["O", 0.6227, 0.0273, 0.8556], ["O", 0.7416, 0.326, 0.5723], ["O", 0.2412, 0.7028, 0.9597], ["O", 0.2442, 0.362, 0.0283], ["O", 0.3524, 0.147, 0.5032], ["O", 0.9357, 0.9413, 0.4225], ["O", 0.6001, 0.4546, 0.0908], ["O", 0.8798, 0.4972, 0.4012], ["O", 0.5674, 0.1622, 0.2439], ["Zr", 0.5652, 0.8309, 0.0335], ["Zr", 0.2731, 0.735, 0.1362], ["Zr", 0.8873, 0.1079, 0.3819], ["O", 0.3676, 0.4985, 0.8373], ["O", 0.6722, 0.5615, 0.8327], ["O", 0.0528, 0.5425, 0.5488], ["O", 0.0662, 0.4455, 0.225], ["O", 0.0661, 0.9788, 0.17], ["O", 0.2625, 0.8668, 0.2504], ["Al", 0.6766, 0.2905, 0.4361], ["Zr", 0.9882, 0.5739, 0.1189], ["Zr", 0.9267, 0.8943, 0.6035], ["Zr", 0.2371, 0.9987, 0.5396], ["O", 0.2098, 0.961, 0.8925], ["O", 0.7249, 0.1474, 0.4572], ["O", 0.0651, 0.513, 0.986], ["O", 0.6391, 0.5751, 0.3167], ["O", 0.1719, 0.1074, 0.6618], ["O", 0.1425, 0.0435, 0.4023], ["O", 0.8997, 0.106, 0.5714], ["O", 0.3877, 0.0389, 0.2998], ["O", 0.4495, 0.2335, 0.9912], ["O", 0.7843, 0.793, 0.5215], ["Zr", 0.0002, 0.8335, 0.2893], ["Al", 0.7498, 0.1745, 0.6163], ["Al", 0.2643, 0.076, 0.7847], ["Zr", 0.2305, 0.532, 0.9317], ["O", 0.2303, 0.1153, 0.0788], ["O", 0.5627, 0.867, 0.6239], ["O", 0.183, 0.174, 0.8766], ["O", 0.4828, 0.5984, 0.614], ["O", 0.5694, 0.9271, 0.1763], ["O", 0.7683, 0.9096, 0.7247], ["O", 0.3297, 0.4109, 0.5957], ["Al", 0.8632, 0.81, 0.0433], ["Al", 0.645, 0.847, 0.4942], ["O", 0.3822, 0.8493, 0.0342], ["O", 0.958, 0.7267, 0.6536], ["Al", 0.414, 0.4853, 0.6981], ["Zr", 0.4135, 0.7634, 0.6001], ["Zr", 0.6887, 0.4621, 0.6961], ["Zr", 0.8372, 0.2746, 0.9161], ["O", 0.6939, 0.5652, 0.5396], ["O", 0.117, 0.8689, 0.5865], ["O", 0.3113, 0.5544, 0.1375], ["O", 0.5949, 0.1619, 0.6638]]}, "run_times": ["r²SCAN and HSE06 on the channel in our DFT code, 2 runs (3 to 12 atoms): 22 to 28 s each on 16 vCPUs (AMD EPYC, Intel Xeon).", "melt, quench and vibrations of the glass with PET-MAD, 6 runs (114 atoms): 1,701 to 1,749 s each on 4 vCPUs (AMD EPYC).", "r²SCAN relaxation of the glass in our DFT code, 6 runs (114 atoms): 88 to 669 s each on 16 vCPUs (AMD EPYC).", "levels of the glass in our DFT code, once with HSE06 and twice with dielectric-dependent PBE0, 6 runs (114 atoms): 209 to 320 s each on 16 vCPUs (AMD EPYC).", "melt and quench of the film with PET-MAD, 16 runs (126 atoms): 695 to 2,047 s each on 4 vCPUs (AMD EPYC, Intel Xeon).", "relaxation of the sheet on the film with PET-MAD and D3, 16 runs (162 atoms): 401 to 667 s each on 4 vCPUs (AMD EPYC).", "r²SCAN+rVV10 relaxation of the stack in our DFT code, 16 runs (162 atoms): 51 to 120 s each on 16 vCPUs (AMD EPYC, Intel Xeon)."]}